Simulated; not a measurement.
{"series": "Responses to fields and strains: Fluorite oxides with 2 Gd on cation sites and 1 anion vacancy, in a cell of 32 formula units, as a (111) film at 0% strain", "what_changes": "the host", "about": "These values are gathered from the members' own records, and the series may have further members that aren't given here. A pair of members is compared in the methods that have both. The methods disagree on it if two put it in opposite orders, each by more than any stated margin, and it's otherwise too close to tell if one is within that margin. Signs are counted likewise. A percentage is null where the mean size is within the margin. Agreement between methods doesn't show that they're right.", "quantities": [{"quantity": "the polar phase's static permittivity normal to the film", "methods_and_checks": ["DFT, for one domain at 0 K, from structures that the learned potential PET-MAD proposed. Each functional has its own relaxations. Against measurements, the static permittivity of stress-free cells in r²SCAN+rVV10 had errors of −31 to +145% (8 values) in HfO2 and its alloys and −11 to +27% (6 values) in ZrO2 and its alloys."], "members": [{"member": "Hf0.5Zr0.5O2", "r²SCAN+rVV10": 22.9, "r²SCAN": 23.6, "PBEsol": 24.2, "LDA": 22.9}, {"member": "HfO2", "r²SCAN+rVV10": 21.1, "r²SCAN": 21.8, "PBEsol": 22.4, "LDA": 21.3}, {"member": "ZrO2", "r²SCAN+rVV10": 25.9, "r²SCAN": 26.5, "PBEsol": 27.0, "LDA": 26.8}], "agreement": {"margin": 0.3, "all methods": {"on_each_member's_sign": {"agree": 3, "disagree": 0}, "on_each_pair's_order": {"agree": 3, "disagree": 0}}, "r²SCAN against r²SCAN+rVV10": {"on_each_member's_sign": {"agree": 3, "disagree": 0}, "on_each_pair's_order": {"agree": 3, "disagree": 0}, "mean_difference": 0.667, "mean_absolute_difference_as_percent_of_the_mean_size": 2.9, "mean_absolute_difference_in_changes_between_members_as_percent_of_their_mean_size": 2.1}, "PBEsol against r²SCAN+rVV10": {"on_each_member's_sign": {"agree": 3, "disagree": 0}, "on_each_pair's_order": {"agree": 3, "disagree": 0}, "mean_difference": 1.23, "mean_absolute_difference_as_percent_of_the_mean_size": 5.3, "mean_absolute_difference_in_changes_between_members_as_percent_of_their_mean_size": 4.2}, "LDA against r²SCAN+rVV10": {"on_each_member's_sign": {"agree": 3, "disagree": 0}, "on_each_pair's_order": {"agree": 3, "disagree": 0}, "mean_difference": 0.367, "mean_absolute_difference_as_percent_of_the_mean_size": 1.6, "mean_absolute_difference_in_changes_between_members_as_percent_of_their_mean_size": 18.8}}}, {"quantity": "the polar phase's e33, in C/m²", "methods_and_checks": ["DFT, for one domain at 0 K, from structures that the learned potential PET-MAD proposed. Each functional has its own relaxations. Signs are for an axis along the polarisation, as counted from the fluorite structure. This quantity wasn't checked against measurements in HfO2 or ZrO2."], "members": [{"member": "Hf0.5Zr0.5O2", "r²SCAN+rVV10": -1.45, "r²SCAN": -1.27, "PBEsol": -1.33, "LDA": -1.53}, {"member": "HfO2", "r²SCAN+rVV10": -1.37, "r²SCAN": -1.23, "PBEsol": -1.27, "LDA": -1.41}, {"member": "ZrO2", "r²SCAN+rVV10": -1.08, "r²SCAN": -0.88, "PBEsol": -0.99, "LDA": -1.08}], "agreement": {"margin": 0.015, "all methods": {"on_each_member's_sign": {"agree": 3, "disagree": 0}, "on_each_pair's_order": {"agree": 3, "disagree": 0}}, "r²SCAN against r²SCAN+rVV10": {"on_each_member's_sign": {"agree": 3, "disagree": 0}, "on_each_pair's_order": {"agree": 3, "disagree": 0}, "mean_difference": 0.173, "mean_absolute_difference_as_percent_of_the_mean_size": 13.3, "mean_absolute_difference_in_changes_between_members_as_percent_of_their_mean_size": 16.2}, "PBEsol against r²SCAN+rVV10": {"on_each_member's_sign": {"agree": 3, "disagree": 0}, "on_each_pair's_order": {"agree": 3, "disagree": 0}, "mean_difference": 0.103, "mean_absolute_difference_as_percent_of_the_mean_size": 7.9, "mean_absolute_difference_in_changes_between_members_as_percent_of_their_mean_size": 8.1}, "LDA against r²SCAN+rVV10": {"on_each_member's_sign": {"agree": 3, "disagree": 0}, "on_each_pair's_order": {"agree": 3, "disagree": 0}, "mean_difference": -0.04, "mean_absolute_difference_as_percent_of_the_mean_size": 3.1, "mean_absolute_difference_in_changes_between_members_as_percent_of_their_mean_size": 21.6}}}, {"quantity": "the polar phase's d33 with its plane clamped, in pm/V", "methods_and_checks": ["DFT, for one domain at 0 K, from structures that the learned potential PET-MAD proposed. Each functional has its own relaxations. Signs are for an axis along the polarisation, as counted from the fluorite structure. This quantity wasn't checked against measurements in HfO2 or ZrO2."], "members": [{"member": "Hf0.5Zr0.5O2", "r²SCAN+rVV10": -2.37, "r²SCAN": -2.45, "PBEsol": -2.1, "LDA": -1.8}, {"member": "HfO2", "r²SCAN+rVV10": -2.08, "r²SCAN": -2.25, "PBEsol": -1.92, "LDA": -1.6}, {"member": "ZrO2", "r²SCAN+rVV10": -1.12, "r²SCAN": -1.22, "PBEsol": -0.92, "LDA": -0.03}], "agreement": {"margin": 0.05, "all methods": {"on_each_member's_sign": {"agree": 2, "disagree": 0, "too_close_to_tell": 1}, "on_each_pair's_order": {"agree": 3, "disagree": 0}}, "r²SCAN against r²SCAN+rVV10": {"on_each_member's_sign": {"agree": 3, "disagree": 0}, "on_each_pair's_order": {"agree": 3, "disagree": 0}, "mean_difference": -0.117, "mean_absolute_difference_as_percent_of_the_mean_size": 6.3, "mean_absolute_difference_in_changes_between_members_as_percent_of_their_mean_size": 7.2}, "PBEsol against r²SCAN+rVV10": {"on_each_member's_sign": {"agree": 3, "disagree": 0}, "on_each_pair's_order": {"agree": 3, "disagree": 0}, "mean_difference": 0.21, "mean_absolute_difference_as_percent_of_the_mean_size": 11.3, "mean_absolute_difference_in_changes_between_members_as_percent_of_their_mean_size": 8.8}, "LDA against r²SCAN+rVV10": {"on_each_member's_sign": {"agree": 2, "disagree": 0, "too_close_to_tell": 1}, "on_each_pair's_order": {"agree": 3, "disagree": 0}, "mean_difference": 0.713, "mean_absolute_difference_as_percent_of_the_mean_size": 38.4, "mean_absolute_difference_in_changes_between_members_as_percent_of_their_mean_size": 48.8}}}, {"quantity": "the tetragonal phase's static permittivity normal to the film, with its fourfold axis at about 55° to the film's normal", "methods_and_checks": ["DFT, for one domain at 0 K, from structures that the learned potential PET-MAD proposed. Each functional has its own relaxations. Against measurements, the static permittivity of stress-free cells in r²SCAN+rVV10 had errors of −31 to +145% (8 values) in HfO2 and its alloys and −11 to +27% (6 values) in ZrO2 and its alloys."], "members": [{"member": "Hf0.5Zr0.5O2", "note": "In every method the tetragonal cell has distorted with the cell's own period, and only 46 to 57% of the Hf and Zr that could have eight bonds keep them. That can halve its permittivity.", "r²SCAN+rVV10": 37.3, "r²SCAN": 40.6, "PBEsol": 39.3, "LDA": 34.5}, {"member": "HfO2", "note": "In every method the tetragonal cell has distorted with the cell's own period, and only 19 to 53% of the Hf and Zr that could have eight bonds keep them. That can halve its permittivity.", "r²SCAN+rVV10": 29.5, "r²SCAN": 28.7, "PBEsol": 31.2, "LDA": 29.2}, {"member": "ZrO2", "r²SCAN+rVV10": 39.4, "r²SCAN": 43.2, "PBEsol": 41.2, "LDA": 34.5}], "agreement": {"margin": 0.3, "all methods": {"on_each_member's_sign": {"agree": 3, "disagree": 0}, "on_each_pair's_order": {"agree": 2, "disagree": 0, "too_close_to_tell": 1}}, "r²SCAN against r²SCAN+rVV10": {"on_each_member's_sign": {"agree": 3, "disagree": 0}, "on_each_pair's_order": {"agree": 3, "disagree": 0}, "mean_difference": 2.1, "mean_absolute_difference_as_percent_of_the_mean_size": 7.4, "mean_absolute_difference_in_changes_between_members_as_percent_of_their_mean_size": 46.5}, "PBEsol against r²SCAN+rVV10": {"on_each_member's_sign": {"agree": 3, "disagree": 0}, "on_each_pair's_order": {"agree": 3, "disagree": 0}, "mean_difference": 1.83, "mean_absolute_difference_as_percent_of_the_mean_size": 5.2, "mean_absolute_difference_in_changes_between_members_as_percent_of_their_mean_size": 3.0}, "LDA against r²SCAN+rVV10": {"on_each_member's_sign": {"agree": 3, "disagree": 0}, "on_each_pair's_order": {"agree": 2, "disagree": 0, "too_close_to_tell": 1}, "mean_difference": -2.67, "mean_absolute_difference_as_percent_of_the_mean_size": 7.5, "mean_absolute_difference_in_changes_between_members_as_percent_of_their_mean_size": 46.5}}}]}